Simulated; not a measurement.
{"formula": "MgFe2(PO4)2(OH)2·8H2O", "space_group": "P-1", "property": "band gap", "method": {"name": "HSE06, without phonons or spin–orbit coupling", "program": "dft", "known_error": "In our tests on 44 magnetic insulators of 3d metals, HSE06 missed the measured gap, mostly an edge of absorption, by 0.7 eV on average, and was usually too wide."}, "notes": ["Whether the gap is direct is judged in the zone of the magnetic cell, which is twice as large as the crystal's primitive cell and folds its bands.", "Excitations within a partly filled d shell can absorb light far below this gap.", "The remaining notes are on the crystal's structure and ground state.", "r²SCAN+U can choose the wrong magnetic order, or give one to a crystal that really has none."], "structure": {"cell": {"a": 5.361, "b": 7.236, "c": 10.196, "alpha": 73.61, "beta": 78.71, "gamma": 68.05}, "sites": [["Mg", "1a", 0, 0, 0], ["Fe", "1f", 0.5, 0, 0.5], ["Fe", "1g", 0, 0.5, 0.5], ["H", "2i", 0.0861, 0.5972, 0.0919], ["H", "2i", 0.0859, 0.3102, 0.3137], ["H", "2i", 0.179, 0.5072, 0.7315], ["H", "2i", 0.2212, 0.6173, 0.9416], ["H", "2i", 0.3586, 0.9603, 0.7971], ["H", "2i", 0.4233, 0.6491, 0.1859], ["H", "2i", 0.4745, 0.9856, 0.1196], ["H", "2i", 0.4774, 0.4276, 0.2749], ["H", "2i", 0.4848, 0.6735, 0.4833], ["P", "2i", 0.0911, 0.93, 0.327], ["O", "2i", 0.0001, 0.5386, 0.6994], ["O", "2i", 0.077, 0.6902, 0.0022], ["O", "2i", 0.1675, 0.7163, 0.4263], ["O", "2i", 0.1829, 0.9059, 0.1786], ["O", "2i", 0.216, 0.9564, 0.657], ["O", "2i", 0.241, 0.0541, 0.3611], ["O", "2i", 0.3668, 0.2988, 0.4922], ["O", "2i", 0.3669, 0.9747, 0.8885], ["O", "2i", 0.4415, 0.4895, 0.8003]], "relaxed_in": "r²SCAN+U (U = 2.5 eV on Fe)", "starting_structure": "a measured one from the Crystallography Open Database"}, "values": {"band_gap_eV": 3.84, "gap_type": "direct", "least_direct_gap_eV": 3.84, "sizes_of_the_largest_moments_within_atomic_spheres_μB": {"Fe": 4.09}}, "ground_state": {"method": "r²SCAN+U", "program": "dft", "energy_above_hull_meV_per_atom": 0, "band_gap_eV": 2.76, "magnetic_order": "antiferromagnetic"}, "run_times": {"this_property": ["HSE06 single point with band energies (82 atoms, 12 k-points, bands at 6 k-points, spin-polarised): 95 s on 32 vCPUs (AMD EPYC)."]}}